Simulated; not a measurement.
{"formula": "LaMgPt4Ga2", "space_group": "R-3m", "property": "relaxed structure and formation energy", "method": {"name": "r²SCAN", "program": "our DFT code", "known_error": "On alloys and other crystals with few anions or none in our tests, it missed measured formation enthalpies by 0.05 eV per atom and volumes by 1.5% on average. Its competing phases and elements may have used any of our builds. Put on one zero, their energies agreed within 0.13 meV per atom in nine of ten, but about one magnetic run in fifty ended in another state."}, "notes": ["A learned potential took the relaxation's first steps, and DFT finished it. No distortion of lower symmetry was looked for, except any that an order of spins or orbitals brings, so the crystal may be unstable against one.", "The values with spin–orbit coupling rest on a further run, with no atom moved. All the others leave it out. In our tests on six compounds, our DFT code and VASP differed by 0.01 eV per atom on average in the coupling's effect on the formation energy.", "The hull is built from a list of measured and predicted phases of these elements, in the same method. Most of those were relaxed by a learned potential and then loosely by DFT, which in a few left the potential's cell as it was.", "In our tests the cohesive energies of 22 transition metals missed by 0.4 eV per atom on average, and a compound carries its elements' errors in proportion.", "The states at the Fermi level are averaged over about 0.1 eV.", "A label such as Pt1 counts that element's sites, in the structure's order.", "The formation energy is relative to double hcp La, hcp Mg, fcc Pt and α-Ga.", "Our list of phases has no other structure of this formula, so none was compared."], "structure": {"cell": {"a": 4.311, "c": 26.73}, "sites": [["La", "3a", 0, 0, 0], ["Mg", "3b", 0, 0, 0.5], ["Pt", "6c", 0, 0, 0.1334], ["Pt", "6c", 0, 0, 0.4041], ["Ga", "6c", 0, 0, 0.2382]], "relaxed_in": "r²SCAN", "before_relaxation": {"source": "a calculated one from the Alexandria database", "space_group": "R-3m", "cell": {"a": 4.349, "c": 26.793}, "sites": [["La", "3a", 0, 0, 0], ["Mg", "3b", 0, 0, 0.5], ["Pt", "6c", 0, 0, 0.1329], ["Pt", "6c", 0, 0, 0.4029], ["Ga", "6c", 0, 0, 0.2389]]}}, "values": {"formation_energy_eV_per_atom": -0.921, "energy_above_hull_meV_per_atom": 66, "cohesive_energy_eV_per_atom": 5.18, "band_gap_eV": 0.0, "states_at_fermi_level_per_eV_per_atom": 0.36, "unenhanced_sommerfeld_coefficient_mJ_per_K2_per_mol_of_atoms": 0.86, "density_g_per_cm3": 12.54, "volume_Å3_per_atom": 17.92, "magnetic_order": "none", "formation_energy_with_spin_orbit_eV_per_atom": -0.885, "band_gap_with_spin_orbit_eV": 0.0, "states_at_fermi_level_with_spin_orbit_per_eV_per_atom": 0.37, "dimensions_of_bonding": 3, "is_polar": false, "nearest_neighbours_Å": {"Mg–Pt": 2.56, "Pt–Ga": 2.57, "La–Pt": 3.13}, "neighbours": {"La": "8 Pt (6 at 3.13 and 2 at 3.57 Å) and 6 Ga at 3.56 Å", "Mg": "8 Pt (2 at 2.56 and 6 at 2.64 Å) [cube]", "Pt1": "3 Mg at 2.64 Å, 4 Ga (3 at 2.69 and 1 at 2.80 Å), 6 Pt (3 at 3.00 and 3 at 3.06 Å) and 1 La at 3.57 Å", "Pt2": "1 Mg at 2.56 Å, 3 Ga at 2.57 Å, 3 Pt at 3.00 Å and 3 La at 3.13 Å", "Ga": "7 Pt (3 at 2.57, 3 at 2.69 and 1 at 2.80 Å), 3 Mg at 3.14 Å and 3 La at 3.56 Å"}, "lowest_mixture_of_other_formulas": [{"formula": "LaPt3Ga2", "space_group": "P6/mmm", "share_of_atoms": 0.75, "formation_energy_eV_per_atom": -1.013, "structure_is_from": "the Materials Project"}, {"formula": "MgPt", "space_group": "P4/mmm", "share_of_atoms": 0.25, "formation_energy_eV_per_atom": -0.912, "structure_is_by_analogy": true}], "energy_above_that_mixture_meV_per_atom": 66}, "notes_on_the_results": {"notes": ["No lower state came from starting with parallel spins."]}, "run_times": {"relaxation_and_ground_state": ["The learned potential PET-MAD, first guess at the structure, which DFT may not use (8 atoms): 11 s on 4 vCPUs (AMD EPYC).", "Our DFT code, r²SCAN single point, 5 runs (8 atoms): from 9 s (256 k-points, light settings) to 15 s (722 k-points) on 4 vCPUs (AMD EPYC), summing to 59 s.", "Our DFT code, r²SCAN relaxation, 2 runs (8 atoms): 9 s (338 k-points, 5 steps) and 10 s (722 k-points, 4 steps) on 16 vCPUs (AMD EPYC).", "Our DFT code, r²SCAN single point with band energies (8 atoms, 392 k-points, bands at 156 k-points): 9 s on 16 vCPUs (AMD EPYC).", "Our DFT code, r²SCAN single point with density of states (8 atoms, 196 k-points, 1,568-point k-mesh for the density of states): 15 s on 4 vCPUs (AMD EPYC).", "Our DFT code, r²SCAN+SOC single point with density of states (8 atoms, 196 k-points, 1,568-point k-mesh for the density of states): 20 s on 16 vCPUs (AMD EPYC).", "Together these used 18 vCPU-minutes."]}}